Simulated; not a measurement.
{"formula": "Sc4As2TeSe", "space_group": "P2/m", "property": "electric field gradients and quadrupole couplings", "method": {"name": "r²SCAN", "program": "dft", "known_error": "In our tests on 74 crystals, 83 quadrupole couplings of various elements lay typically 10% from the measured ones, and within 25% four times in five, though small ones can be far off."}, "notes": ["The gradients are for atoms at rest. Vzz is the tensor's principal value of largest size. A coupling is the size of eQVzz/h, for the isotope's tabulated quadrupole moment Q (Stone, IAEA, INDC(NDS)-0833, 2021). A site's number counts its element's sites in the structure's order.", "Spin–orbit coupling is left out, which can move the gradients at and beside Te. In our tests it moved some heavy elements' by next to nothing, and Bi's in Bi₂Se₃ by over half."], "caution": "Some of these results are doubtful; see the notes after them.", "structure": {"cell": {"a": 6.807, "b": 3.925, "c": 6.899, "beta": 109.13}, "sites": [["Sc", "2m", 0.268, 0, 0.7793], ["Sc", "2n", 0.2502, 0.5, 0.2273], ["As", "1a", 0, 0, 0], ["As", "1e", 0.5, 0.5, 0], ["Te", "1f", 0, 0.5, 0.5], ["Se", "1g", 0.5, 0, 0.5]], "relaxed_in": "r²SCAN", "starting_structure": "a calculated one from the Alexandria database"}, "values": {"sites": {"Sc1": {"Vzz_1e21_V_per_m2": 0.82, "asymmetry": 0.02, "isotope": "45Sc", "quadrupole_coupling_size_MHz": 4.35, "highest_NQR_line_MHz": 0.932}, "Sc2": {"Vzz_1e21_V_per_m2": -0.82, "asymmetry": 0.44, "isotope": "45Sc", "quadrupole_coupling_size_MHz": 4.38, "highest_NQR_line_MHz": 0.92}, "As1": {"Vzz_1e21_V_per_m2": 0.35, "asymmetry": 0.23, "Vzz_axis": "at 57° to its shortest bond (to Sc)", "isotope": "75As", "quadrupole_coupling_size_MHz": 2.6, "highest_NQR_line_MHz": 1.31}, "As2": {"Vzz_1e21_V_per_m2": 0.41, "asymmetry": 0.07, "Vzz_axis": "at 49° to its shortest bond (to Sc)", "isotope": "75As", "quadrupole_coupling_size_MHz": 3.07, "highest_NQR_line_MHz": 1.53}, "Te": {"Vzz_1e21_V_per_m2": 1.9, "asymmetry": 0.53}, "Se": {"Vzz_1e21_V_per_m2": 1.84, "asymmetry": 0.63}}}, "ground_state": {"method": "r²SCAN", "program": "dft", "energy_above_hull_meV_per_atom": 40, "magnetic_order": "none"}, "notes_on_the_results": {"notes": ["By Löwdin's projections, As1's p orbital along the axis of Vzz holds 1.41 electrons, and the two across it 1.39 each on average; As2's p orbital along the axis of Vzz holds 1.41 electrons, and the two across it 1.39 each on average. These counts move charge from anions to cations, so they compare only between sites with like neighbours, and to about 0.03 electron. In our tests an imbalance of under 0.2 electron followed the gradient poorly.", "At Sc1, Sc2, Te and Se, a coarser mesh of k-points may change the gradient by up to a quarter, or by 0.04 × 10²¹ V/m² where it is small."]}, "run_times": {"this_property": ["r²SCAN single point with electric field gradients, 2 runs (8 atoms): 18 s (1,008 k-points) and 37 s (2,304 k-points) on 16 vCPUs (AMD EPYC).", "r²SCAN single point (8 atoms, 490 k-points): 16 s on 16 vCPUs (AMD EPYC).", "Together these used 19 vCPU-minutes."]}}